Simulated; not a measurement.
{"formula": "Au4Zn3", "space_group": "R-3m", "property": "plasma frequency and Fermi velocity", "method": {"name": "r²SCAN", "program": "The DFT code and BoltzTraP2 26.3.1", "known_error": "In our tests on 28 metals, its plasma frequencies missed the measured ones by 13% in the median and were mostly too high, most of all in the magnets Fe and FeSn, at 1.7 and 2.6 times the measured."}, "notes": ["BoltzTraP2 interpolated the bands from 1248 irreducible k-points. The sums over the Fermi surface are at 300 K, without spin–orbit coupling. The plasma frequency is Drude's, unscreened. All electrons are taken to have one mean free path λ, which isn't calculated. Correlations that make electrons heavier are left out."], "caution": "The crystal's structure or ground state is in some doubt; see the notes after the results.", "values": {"plasma_frequency_eV": 8.17, "rms_fermi_velocity_1e5_m_per_s": 12.5, "resistivity_times_mean_free_path_1e-16_ohm_m2": 9.49, "lowest_plasma_frequency_eV": 7.5, "highest_plasma_frequency_eV": 8.48, "resistivity_times_mean_free_path_along_best_axis_1e-16_ohm_m2": 8.95, "resistivity_times_mean_free_path_along_worst_axis_1e-16_ohm_m2": 10.8}, "structure": {"cell": {"a": 4.385, "c": 21.224}, "sites": [["Au", "6c", 0, 0, 0.1266], ["Au", "6c", 0, 0, 0.3801], ["Zn", "3a", 0, 0, 0], ["Zn", "6c", 0, 0, 0.2488]], "relaxed_in": "r²SCAN", "starting_structure": "a calculated one from the Alexandria database"}, "ground_state": {"method": "r²SCAN", "program": "dft", "energy_above_hull_meV_per_atom": 42, "magnetic_order": "none"}, "notes_on_the_results": {"notes": ["The plasma frequency is 8.48 eV in the ab plane and 7.50 along c, with a root mean square of 8.17. On their own k-mesh, these sums have 0.27 states per eV and atom at the Fermi level.", "The resistivity times λ is 8.95 × 10⁻¹⁶ Ω m² in the ab plane and 10.8 along c, with a harmonic mean of 9.49.", "The remaining notes are on the crystal's structure and ground state.", "Another structure of this formula, one from Alexandria in space group R-3, lies 27 meV per atom below the crystal."]}, "run_times": {"this_property": ["r²SCAN single point with band energies, 2 runs (7 atoms, 392 k-points): 17 s (bands at 88 k-points) and 28 s (bands at 213 k-points) on 4 vCPUs (Intel Xeon).", "r²SCAN single point with band energies, 5 runs (7 atoms, 392 k-points): from 8 s (bands at 512 k-points) to 19 s (bands at 320 k-points) on 16 vCPUs (Intel Xeon), summing to 73 s.", "BoltzTraP2, band interpolation and Boltzmann transport, 4 runs (7 atoms, 5 bands): from 8 s (88 irreducible k-points) to 21 s (1,248 irreducible k-points) on 4 vCPUs (AMD EPYC), summing to 57 s.", "Together these used 26 vCPU-minutes."]}}